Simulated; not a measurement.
{"formula": "Ca5Sb4", "space_group": "Cmce", "property": "band gap under pressure", "method": {"name": "r²SCAN+rVV10, from cells of slightly less and more volume with the shape and atoms relaxed, at 0 K", "program": "dft", "known_error": "In our tests of r²SCAN on nine mostly stiff crystals without moments, the gap's dE/d ln V was on average 1.0 eV from the measured one and its dE/dP 7 meV per GPa, though a soft crystal's error per GPa can be many times that."}, "caution": "Some of these results are doubtful; see the notes after them.", "values": {"gap_slope_with_pressure_meV_per_GPa": null, "gap_slope_with_log_volume_eV": null, "least_direct_gap_slope_with_log_volume_eV": null, "hydrostatic_bulk_modulus_GPa": 42.1}, "structure": {"cell": {"a": 16.181, "b": 8.196, "c": 8.212}, "sites": [["Ca", "4a", 0, 0, 0], ["Ca", "16g", 0.1463, 0.1685, 0.3352], ["Sb", "8d", 0.1986, 0, 0], ["Sb", "8f", 0, 0.1233, 0.6235]], "relaxed_in": "r²SCAN+rVV10", "starting_structure": "a guess, made by putting other elements into another crystal's structure, and relaxing or resizing it with learned potentials"}, "ground_state": {"method": "r²SCAN+rVV10", "program": "dft", "energy_above_hull_meV_per_atom": 0, "band_gap_eV": 0.06, "band_gap_with_spin_orbit_eV": 0.0, "magnetic_order": "none"}, "notes_on_the_results": {"notes": ["With 1% less and more volume (steps of 0.01 in ln V), and the shape and atoms relaxed, the pressure changes by +0.43 and −0.41 GPa, which is a bulk modulus of 42.1 GPa. Each 1% of volume changes a by 0.37%, b by 0.31% and c by 0.32%.", "The r²SCAN+rVV10 gap falls under 0.05 eV, which counts as none, when squeezed, so no slope is given. From the squeezed cell to the stretched one, the conduction bands begin 0.035, 0.057 and 0.073 eV above the top of the valence bands.", "Spin–orbit coupling closes the gap in r²SCAN+rVV10, so these values, which leave it out, may be far off.", "The remaining notes are on the crystal's structure and ground state.", "In r²SCAN+rVV10, a gap as narrow as this crystal's is often half the real one, or less.", "Spin–orbit coupling takes the ground state's density of states at the Fermi level from 0.00 to 0.07 per eV per atom."]}, "run_times": {"this_property": ["r²SCAN+rVV10 relaxation in a fixed cell, 6 runs (18 atoms, 90 k-points): from 15 s (1 step) to 34 s (4 steps) on 16 vCPUs (AMD EPYC), summing to 2.5 min.", "r²SCAN+rVV10 single point with band energies, 3 runs (18 atoms): from 21 s (48 k-points, bands at 67 k-points) to 28 s (90 k-points, bands at 87 k-points) on 16 vCPUs (AMD EPYC), summing to 73 s.", "Together these used 59 vCPU-minutes."]}}